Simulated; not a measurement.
{"material": "amorphous Al₀.₆B₀.₄O₁.₀₉N₀.₂₇ on 4H-SiC", "family": "amorphous insulators on GaN and silicon carbide", "design": {"channel": "4H-SiC", "host": "Al", "guest": "B", "share": 0.4, "nitrogen": 0.2}, "what": "one periodic stack of amorphous Al₀.₆B₀.₄O₁.₀₉N₀.₂₇ and 4H-SiC(0001), with two interfaces", "formula": "Al31B21C120H24N16O66Si120", "method": "Quenched from the melt with the learned potential PET-MAD, and partly relaxed in r²SCAN with the channel's inner planes held. The barriers use this stack's line-up, HSE06 edges for the channel, and dielectric-dependent PBE0 edges for the vibrating glass. The channel is two mirrored halves, whose backs are capped with hydrogen and face each other across a gap.", "check_against_measurements": {"summary": "Barriers for holes were compared with 18 photoemission values from three groups, mostly of simple oxides on GaN. A change of insulator within one group's values was 0.63 eV off, against 1.03 eV for predicting no change, but among the metal oxides alone it was hardly better than predicting no change. Barriers for electrons failed the same check (1.6 eV off, no better than no change), and oxynitrides, the interface's own dipole and the other properties are unchecked.", "properties": {"barrier for holes": {"bar": "missed, with an error in a change of 0.63 eV, where 0.5 was allowed and predicting no change gives 1.03", "least_change_taken_as_resolved": "0.65 eV"}}, "failed": {"barrier for electrons": "an error in a change of 1.63 eV, against a bar of 0.50 and 1.60 for predicting no change"}}, "known_limit": "Against 12 measured cases on GaN and SiC, ten of this method's conduction edges were within about 0.8 eV, as often high as low. MgO's was about 3 eV too low, and that of an oxide of Al and Ti 1.5 eV too high. So a change in the barrier for electrons between insulators was no better than predicting none.", "caveats": ["By our own rule, a cell is partly crystallised if its cations' strongest Bragg peak is over half a perfect crystal's. Glassy ones have 0.15 to 0.4 of it, and some lie between.", "The hybrid's gaps of these glasses can miss those of real films by about 2 eV either way. Silica's is 9.9 eV against a measured 8.9 (Afanas'ev and Stesmans, 2000), and MgO's barriers on GaN are 2.3 eV for holes and 0.1 for electrons, against a measured 1.2 and 2.8 (Supardan and colleagues, 2019)."], "against_photoemission": "This very pair wasn't compared. In the check's Al₂O₃ on 4H-SiC, the insulator's conduction edge over the channel's valence edge is 0.82 eV below one group's measured value, and the barrier for holes is 0.71 eV above one group's measured value. Nitrogen moves the valence edge, and this design may miss by another amount.", "quench_ps": 13.8, "partly_crystallised": false, "strongest_bragg_peak_of_the_cations": 0.161, "barriers_ev": {"electrons": 1.54, "holes": 2.345}, "r2scan_gap_at_one_k_point_ev": 1.783, "largest_force_left_ev_angstrom": 0.127, "structure_from_learned_potential": {"lattice_angstrom": [[9.228, 5.328, 0.0], [-9.228, 5.328, 0.0], [0.0, 0.0, 45.211]], "sites_fractional": [["Si", 0.9832, 0.4844, 0.6089], ["Si", 0.1672, 0.8308, 0.6068], ["Si", 0.0064, 0.004, 0.6068], ["Si", 0.1746, 0.349, 0.608], ["Si", 0.3332, 0.669, 0.6032], ["Si", 0.3293, 0.1645, 0.606], ["Si", 0.5004, 0.4984, 0.6053], ["Si", 0.6633, 0.8336, 0.6074], ["Si", 0.5002, 0.0031, 0.6068], ["Si", 0.664, 0.3348, 0.6053], ["Si", 0.8333, 0.6711, 0.6082], ["Si", 0.8351, 0.1646, 0.6042], ["C", 0.1582, 0.6588, 0.5935], ["C", 0.3318, 0.9994, 0.5922], ["C", 0.1678, 0.1747, 0.5933], ["C", 0.3369, 0.5047, 0.5913], ["C", 0.4996, 0.8362, 0.5915], ["C", 0.4966, 0.3291, 0.5918], ["C", 0.667, 0.6686, 0.5928], ["C", 0.8355, 0.998, 0.5927], ["C", 0.6686, 0.169, 0.5924], ["C", 0.8308, 0.5027, 0.5929], ["C", 0.0024, 0.8356, 0.5932], ["C", 0.0015, 0.3325, 0.5927], ["Si", 0.164, 0.6647, 0.551], ["Si", 0.3331, 0.9998, 0.5506], ["Si", 0.1666, 0.1686, 0.551], ["Si", 0.3338, 0.5004, 0.55], ["Si", 0.5001, 0.8339, 0.5503], ["Si", 0.4993, 0.3321, 0.5502], ["Si", 0.667, 0.6673, 0.551], ["Si", 0.834, 0.9992, 0.5507], ["Si", 0.6666, 0.1671, 0.5505], ["Si", 0.8334, 0.5011, 0.551], ["Si", 0.0003, 0.8336, 0.551], ["Si", 0.0008, 0.3336, 0.5507], ["C", 0.1667, 0.5, 0.5366], ["C", 0.3333, 0.8333, 0.5366], ["C", 0.1667, 1.0, 0.5366], ["C", 0.3333, 0.3333, 0.5366], ["C", 0.5, 0.6667, 0.5366], ["C", 0.5, 0.1667, 0.5366], ["C", 0.6667, 0.5, 0.5366], ["C", 0.8333, 0.8333, 0.5366], ["C", 0.6667, 1.0, 0.5366], ["C", 0.8333, 0.3333, 0.5366], ["C", 0.0, 0.6667, 0.5366], ["C", 0.0, 0.1667, 0.5366], ["Si", 0.1667, 0.5, 0.4948], ["Si", 0.3333, 0.8333, 0.4948], ["Si", 0.1667, 1.0, 0.4948], ["Si", 0.3333, 0.3333, 0.4948], ["Si", 0.5, 0.6667, 0.4948], ["Si", 0.5, 0.1667, 0.4948], ["Si", 0.6667, 0.5, 0.4948], ["Si", 0.8333, 0.8333, 0.4948], ["Si", 0.6667, 1.0, 0.4948], ["Si", 0.8333, 0.3333, 0.4948], ["Si", 0.0, 0.6667, 0.4948], ["Si", 0.0, 0.1667, 0.4948], ["C", 0.1667, 0.6667, 0.4808], ["C", 0.3333, 0.0, 0.4808], ["C", 0.1667, 0.1667, 0.4808], ["C", 0.3333, 0.5, 0.4808], ["C", 0.5, 0.8333, 0.4808], ["C", 0.5, 0.3333, 0.4808], ["C", 0.6667, 0.6667, 0.4808], ["C", 0.8333, 0.0, 0.4808], ["C", 0.6667, 0.1667, 0.4808], ["C", 0.8333, 0.5, 0.4808], ["C", 0.0, 0.8333, 0.4808], ["C", 0.0, 0.3333, 0.4808], ["Si", 0.1667, 0.6667, 0.4391], ["Si", 0.3333, 0.0, 0.4391], ["Si", 0.1667, 0.1667, 0.4391], ["Si", 0.3333, 0.5, 0.4391], ["Si", 0.5, 0.8333, 0.4391], ["Si", 0.5, 0.3333, 0.4391], ["Si", 0.6667, 0.6667, 0.4391], ["Si", 0.8333, 0.0, 0.4391], ["Si", 0.6667, 0.1667, 0.4391], ["Si", 0.8333, 0.5, 0.4391], ["Si", 0.0, 0.8333, 0.4391], ["Si", 0.0, 0.3333, 0.4391], ["C", 1.0, 0.5, 0.4253], ["C", 0.1667, 0.8333, 0.4253], ["C", 0.0, 0.0, 0.4253], ["C", 0.1667, 0.3333, 0.4253], ["C", 0.3333, 0.6667, 0.4253], ["C", 0.3333, 0.1667, 0.4253], ["C", 0.5, 0.5, 0.4253], ["C", 0.6667, 0.8333, 0.4253], ["C", 0.5, 1.0, 0.4253], ["C", 0.6667, 0.3333, 0.4253], ["C", 0.8333, 0.6667, 0.4253], ["C", 0.8333, 0.1667, 0.4253], ["Si", 1.0, 0.5, 0.3834], ["Si", 0.1667, 0.8333, 0.3834], ["Si", 0.0, 0.0, 0.3834], ["Si", 0.1667, 0.3333, 0.3834], ["Si", 0.3333, 0.6667, 0.3834], ["Si", 0.3333, 0.1667, 0.3834], ["Si", 0.5, 0.5, 0.3834], ["Si", 0.6667, 0.8333, 0.3834], ["Si", 0.5, 1.0, 0.3834], ["Si", 0.6667, 0.3333, 0.3834], ["Si", 0.8333, 0.6667, 0.3834], ["Si", 0.8333, 0.1667, 0.3834], ["C", 0.1667, 0.6667, 0.3694], ["C", 0.3333, 0.0, 0.3694], ["C", 0.1667, 0.1667, 0.3694], ["C", 0.3333, 0.5, 0.3694], ["C", 0.5, 0.8333, 0.3694], ["C", 0.5, 0.3333, 0.3694], ["C", 0.6667, 0.6667, 0.3694], ["C", 0.8333, 0.0, 0.3694], ["C", 0.6667, 0.1667, 0.3694], ["C", 0.8333, 0.5, 0.3694], ["C", 0.0, 0.8333, 0.3694], ["C", 0.0, 0.3333, 0.3694], ["H", 0.1667, 0.6667, 0.3458], ["H", 0.3333, 0.0, 0.3458], ["H", 0.1667, 0.1667, 0.3458], ["H", 0.3333, 0.5, 0.3458], ["H", 0.5, 0.8333, 0.3458], ["H", 0.5, 0.3333, 0.3458], ["H", 0.6667, 0.6667, 0.3458], ["H", 0.8333, 0.0, 0.3458], ["H", 0.6667, 0.1667, 0.3458], ["H", 0.8333, 0.5, 0.3458], ["H", 0.0, 0.8333, 0.3458], ["H", 0.0, 0.3333, 0.3458], ["Si", 0.0039, 0.5066, 0.0029], ["Si", 0.1719, 0.8425, 0.0007], ["Si", 0.9976, 0.0026, 0.9987], ["Si", 0.1694, 0.3324, 0.9983], ["Si", 0.3262, 0.6642, 0.0007], ["Si", 0.3384, 0.1742, 0.9999], ["Si", 0.5038, 0.5063, 0.0018], ["Si", 0.6678, 0.8315, 0.9988], ["Si", 0.4984, 0.0009, 0.9985], ["Si", 0.6666, 0.3347, 0.0023], ["Si", 0.835, 0.6672, 0.0007], ["Si", 0.8333, 0.1683, 0.0011], ["C", 0.1678, 0.6739, 0.0155], ["C", 0.337, 0.0059, 0.0139], ["C", 0.1673, 0.1668, 0.0131], ["C", 0.3333, 0.501, 0.0135], ["C", 0.4987, 0.8332, 0.0118], ["C", 0.5019, 0.3382, 0.0151], ["C", 0.6706, 0.6694, 0.0149], ["C", 0.8318, 0.0003, 0.0139], ["C", 0.664, 0.1659, 0.0137], ["C", 0.8346, 0.5008, 0.0147], ["C", 0.0014, 0.836, 0.0127], ["C", 0.0039, 0.337, 0.0133], ["Si", 0.1672, 0.6684, 0.0566], ["Si", 0.3342, 0.0013, 0.0557], ["Si", 0.1667, 0.1666, 0.0552], ["Si", 0.333, 0.4999, 0.0556], ["Si", 0.5, 0.8335, 0.0549], ["Si", 0.4999, 0.3339, 0.0563], ["Si", 0.6676, 0.6674, 0.0561], ["Si", 0.833, 0.9996, 0.0554], ["Si", 0.6654, 0.1656, 0.0558], ["Si", 0.8333, 0.5003, 0.0564], ["Si", 0.0002, 0.8341, 0.0553], ["Si", 0.0012, 0.3337, 0.0556], ["C", 0.1667, 0.5, 0.0695], ["C", 0.3333, 0.8333, 0.0695], ["C", 0.1667, 1.0, 0.0695], ["C", 0.3333, 0.3333, 0.0695], ["C", 0.5, 0.6667, 0.0695], ["C", 0.5, 0.1667, 0.0695], ["C", 0.6667, 0.5, 0.0695], ["C", 0.8333, 0.8333, 0.0695], ["C", 0.6667, 1.0, 0.0695], ["C", 0.8333, 0.3333, 0.0695], ["C", 0.0, 0.6667, 0.0695], ["C", 0.0, 0.1667, 0.0695], ["Si", 0.1667, 0.5, 0.1114], ["Si", 0.3333, 0.8333, 0.1114], ["Si", 0.1667, 1.0, 0.1114], ["Si", 0.3333, 0.3333, 0.1114], ["Si", 0.5, 0.6667, 0.1114], ["Si", 0.5, 0.1667, 0.1114], ["Si", 0.6667, 0.5, 0.1114], ["Si", 0.8333, 0.8333, 0.1114], ["Si", 0.6667, 1.0, 0.1114], ["Si", 0.8333, 0.3333, 0.1114], ["Si", 0.0, 0.6667, 0.1114], ["Si", 0.0, 0.1667, 0.1114], ["C", 0.1667, 0.6667, 0.1253], ["C", 0.3333, 0.0, 0.1253], ["C", 0.1667, 0.1667, 0.1253], ["C", 0.3333, 0.5, 0.1253], ["C", 0.5, 0.8333, 0.1253], ["C", 0.5, 0.3333, 0.1253], ["C", 0.6667, 0.6667, 0.1253], ["C", 0.8333, 0.0, 0.1253], ["C", 0.6667, 0.1667, 0.1253], ["C", 0.8333, 0.5, 0.1253], ["C", 0.0, 0.8333, 0.1253], ["C", 0.0, 0.3333, 0.1253], ["Si", 0.1667, 0.6667, 0.1671], ["Si", 0.3333, 0.0, 0.1671], ["Si", 0.1667, 0.1667, 0.1671], ["Si", 0.3333, 0.5, 0.1671], ["Si", 0.5, 0.8333, 0.1671], ["Si", 0.5, 0.3333, 0.1671], ["Si", 0.6667, 0.6667, 0.1671], ["Si", 0.8333, 0.0, 0.1671], ["Si", 0.6667, 0.1667, 0.1671], ["Si", 0.8333, 0.5, 0.1671], ["Si", 0.0, 0.8333, 0.1671], ["Si", 0.0, 0.3333, 0.1671], ["C", 1.0, 0.5, 0.1809], ["C", 0.1667, 0.8333, 0.1809], ["C", 0.0, 0.0, 0.1809], ["C", 0.1667, 0.3333, 0.1809], ["C", 0.3333, 0.6667, 0.1809], ["C", 0.3333, 0.1667, 0.1809], ["C", 0.5, 0.5, 0.1809], ["C", 0.6667, 0.8333, 0.1809], ["C", 0.5, 1.0, 0.1809], ["C", 0.6667, 0.3333, 0.1809], ["C", 0.8333, 0.6667, 0.1809], ["C", 0.8333, 0.1667, 0.1809], ["Si", 1.0, 0.5, 0.2228], ["Si", 0.1667, 0.8333, 0.2228], ["Si", 0.0, 0.0, 0.2228], ["Si", 0.1667, 0.3333, 0.2228], ["Si", 0.3333, 0.6667, 0.2228], ["Si", 0.3333, 0.1667, 0.2228], ["Si", 0.5, 0.5, 0.2228], ["Si", 0.6667, 0.8333, 0.2228], ["Si", 0.5, 1.0, 0.2228], ["Si", 0.6667, 0.3333, 0.2228], ["Si", 0.8333, 0.6667, 0.2228], ["Si", 0.8333, 0.1667, 0.2228], ["C", 0.1667, 0.6667, 0.2367], ["C", 0.3333, 0.0, 0.2367], ["C", 0.1667, 0.1667, 0.2367], ["C", 0.3333, 0.5, 0.2367], ["C", 0.5, 0.8333, 0.2367], ["C", 0.5, 0.3333, 0.2367], ["C", 0.6667, 0.6667, 0.2367], ["C", 0.8333, 0.0, 0.2367], ["C", 0.6667, 0.1667, 0.2367], ["C", 0.8333, 0.5, 0.2367], ["C", 0.0, 0.8333, 0.2367], ["C", 0.0, 0.3333, 0.2367], ["H", 0.1667, 0.6667, 0.2604], ["H", 0.3333, 0.0, 0.2604], ["H", 0.1667, 0.1667, 0.2604], ["H", 0.3333, 0.5, 0.2604], ["H", 0.5, 0.8333, 0.2604], ["H", 0.5, 0.3333, 0.2604], ["H", 0.6667, 0.6667, 0.2604], ["H", 0.8333, 0.0, 0.2604], ["H", 0.6667, 0.1667, 0.2604], ["H", 0.8333, 0.5, 0.2604], ["H", 0.0, 0.8333, 0.2604], ["H", 0.0, 0.3333, 0.2604], ["N", 0.7519, 0.2465, 0.7359], ["O", 0.7484, 0.8117, 0.7543], ["O", 0.256, 0.3405, 0.7818], ["O", 0.519, 0.5114, 0.9651], ["Al", 0.7362, 0.0653, 0.8837], ["Al", 0.3026, 0.1269, 0.9039], ["Al", 0.5686, 0.1988, 0.8571], ["N", 0.0038, 0.2763, 0.8245], ["B", 0.3061, 0.3296, 0.7556], ["B", 0.1749, 0.0619, 0.6566], ["Al", 0.8434, 0.7097, 0.7557], ["B", 0.4171, 0.7136, 0.6997], ["Al", 0.7352, 0.7607, 0.6666], ["Al", 0.5526, 0.9596, 0.8135], ["Al", 0.8232, 0.9354, 0.7842], ["N", 0.3555, 0.9821, 0.9153], ["O", 0.4011, 0.3225, 0.9143], ["B", 0.5985, 0.4035, 0.8353], ["N", 0.734, 0.9585, 0.8191], ["O", 0.0153, 0.8764, 0.7403], ["Al", 0.2001, 0.5757, 0.8972], ["O", 0.788, 0.4937, 0.6811], ["O", 0.9807, 0.7259, 0.6906], ["Al", 0.0065, 0.8912, 0.7014], ["Al", 0.7159, 0.9081, 0.7247], ["B", 0.7418, 0.1885, 0.7073], ["B", 0.7237, 0.8615, 0.8431], ["O", 0.4902, 0.478, 0.6403], ["O", 0.2039, 0.4246, 0.9046], ["O", 0.0118, 0.0705, 0.7845], ["B", 0.902, 0.2871, 0.6602], ["O", 0.3565, 0.1274, 0.8673], ["N", 0.6991, 0.8866, 0.8733], ["Al", 0.8167, 0.4928, 0.9423], ["O", 0.486, 0.9943, 0.8511], ["O", 0.7687, 0.2633, 0.6793], ["B", 0.5041, 0.0305, 0.929], ["N", 0.4894, 0.2501, 0.8237], ["O", 0.5931, 0.6656, 0.9061], ["N", 0.2076, 0.7476, 0.7941], ["B", 0.7877, 0.3919, 0.6607], ["Al", 0.3419, 0.8451, 0.6585], ["B", 0.3464, 0.1903, 0.8394], ["O", 0.1393, 0.1191, 0.914], ["B", 0.7577, 0.6661, 0.8164], ["Al", 0.7284, 0.413, 0.7467], ["O", 0.1859, 0.8319, 0.6428], ["Al", 0.1217, 0.0262, 0.7629], ["O", 0.9879, 0.0014, 0.9633], ["O", 0.6673, 0.8056, 0.9636], ["O", 0.35, 0.7204, 0.8774], ["O", 0.5317, 0.7408, 0.7191], ["O", 0.6572, 0.3467, 0.6423], ["Al", 0.0496, 0.4496, 0.8354], ["O", 0.5565, 0.3054, 0.7612], ["O", 0.2328, 0.5637, 0.8246], ["O", 0.2094, 0.9744, 0.787], ["O", 0.304, 0.1461, 0.6426], ["O", 0.759, 0.0366, 0.7568], ["B", 0.2804, 0.9016, 0.7893], ["Al", 0.3998, 0.6364, 0.8482], ["Al", 0.8147, 0.1668, 0.8219], ["N", 0.6964, 0.169, 0.7924], ["B", 0.1514, 0.6139, 0.9517], ["O", 0.8318, 0.1535, 0.6413], ["O", 0.7181, 0.7313, 0.8386], ["O", 0.6675, 0.3472, 0.9655], ["O", 0.3673, 0.2001, 0.964], ["N", 0.8334, 0.6838, 0.6457], ["O", 0.0405, 0.0135, 0.6438], ["O", 0.6997, 0.0423, 0.7], ["O", 0.2789, 0.6421, 0.9654], ["Al", 0.8215, 0.2232, 0.9313], ["O", 0.1479, 0.7911, 0.8615], ["O", 0.3327, 0.6727, 0.6408], ["Al", 0.1269, 0.228, 0.8074], ["O", 0.1751, 0.3266, 0.9625], ["O", 0.8613, 0.3897, 0.9208], ["N", 0.2003, 0.4036, 0.6456], ["O", 0.3459, 0.5771, 0.6861], ["O", 0.1787, 0.0338, 0.6872], ["Al", 0.223, 0.3094, 0.9266], ["B", 0.7377, 0.1543, 0.7613], ["B", 0.8803, 0.6386, 0.6715], ["O", 0.8981, 0.5605, 0.7642], ["B", 0.0627, 0.6505, 0.8553], ["O", 0.0625, 0.536, 0.8707], ["O", 0.6335, 0.0933, 0.9144], ["O", 0.9957, 0.2782, 0.6801], ["B", 0.2872, 0.6927, 0.8084], ["N", 0.9246, 0.4227, 0.6449], ["O", 0.392, 0.4381, 0.7376], ["Al", 0.9548, 0.0172, 0.9265], ["O", 0.6678, 0.4995, 0.9237], ["O", 0.4307, 0.9882, 0.7903], ["O", 0.827, 0.6503, 0.9637], ["B", 0.1327, 0.3149, 0.6726], ["O", 0.6741, 0.516, 0.8157], ["O", 0.1527, 0.6572, 0.9242], ["Al", 0.6817, 0.6709, 0.9425], ["N", 0.8761, 0.7546, 0.797], ["Al", 0.5821, 0.4386, 0.668], ["Al", 0.3315, 0.8808, 0.8744], ["B", 0.7056, 0.7968, 0.8965], ["O", 0.3793, 0.8137, 0.6942], ["O", 0.4371, 0.7651, 0.8161], ["O", 0.8266, 0.169, 0.9659], ["B", 0.3184, 0.9324, 0.9479], ["O", 0.8824, 0.1238, 0.9101], ["O", 0.0147, 0.539, 0.9663], ["O", 0.4899, 0.3091, 0.6948], ["O", 0.2516, 0.183, 0.743], ["O", 0.7013, 0.5624, 0.7368], ["Al", 0.6647, 0.0078, 0.6594], ["N", 0.6658, 0.8495, 0.6448], ["O", 0.8355, 0.8849, 0.6973], ["B", 0.2977, 0.5465, 0.6573], ["O", 0.9834, 0.5815, 0.8294], ["N", 0.5031, 0.9997, 0.6443], ["O", 0.742, 0.1901, 0.8572], ["Al", 0.5331, 0.1921, 0.7887], ["O", 0.6173, 0.6031, 0.6862], ["O", 0.8246, 0.8385, 0.9151], ["N", 0.6252, 0.3935, 0.866], ["O", 0.1931, 0.8628, 0.9634], ["O", 0.2245, 0.1858, 0.8331], ["O", 0.4427, 0.5137, 0.8603], ["Al", 0.5479, 0.4857, 0.8871], ["Al", 0.5512, 0.5705, 0.7222], ["Al", 0.9991, 0.6694, 0.7943], ["O", 0.2058, 0.2817, 0.691], ["Al", 0.3135, 0.2214, 0.7046], ["Al", 0.5172, 0.3598, 0.9472], ["N", 0.4658, 0.9918, 0.9596]]}, "structure_after_r2scan": {"lattice_angstrom": [[9.228, 5.328, 0.0], [-9.228, 5.328, 0.0], [0.0, 0.0, 45.211]], "sites_fractional": [["Si", 0.9821, 0.4822, 0.6087], ["Si", 0.1667, 0.8293, 0.6066], ["Si", 0.0043, 0.0012, 0.6062], ["Si", 0.1725, 0.3465, 0.6075], ["Si", 0.3322, 0.6672, 0.6031], ["Si", 0.3274, 0.162, 0.6056], ["Si", 0.4993, 0.496, 0.6053], ["Si", 0.6619, 0.8307, 0.6072], ["Si", 0.4991, 0.0011, 0.6068], ["Si", 0.6625, 0.3322, 0.6051], ["Si", 0.8319, 0.6684, 0.6078], ["Si", 0.8334, 0.1626, 0.6039], ["C", 0.1576, 0.6573, 0.5934], ["C", 0.3313, 0.9982, 0.592], ["C", 0.1663, 0.1727, 0.593], ["C", 0.3362, 0.5031, 0.5914], ["C", 0.4984, 0.8344, 0.5914], ["C", 0.4953, 0.3271, 0.5918], ["C", 0.6656, 0.6661, 0.5927], ["C", 0.8337, 0.996, 0.5925], ["C", 0.6674, 0.1673, 0.5922], ["C", 0.8295, 0.5004, 0.5928], ["C", 0.0013, 0.8331, 0.593], ["C", 0.9999, 0.3304, 0.5924], ["Si", 0.1637, 0.6643, 0.551], ["Si", 0.3331, 0.9996, 0.5506], ["Si", 0.1663, 0.1683, 0.5508], ["Si", 0.3338, 0.5003, 0.5501], ["Si", 0.5, 0.8335, 0.5503], ["Si", 0.499, 0.3317, 0.5503], ["Si", 0.6666, 0.6669, 0.551], ["Si", 0.8337, 0.9987, 0.5506], ["Si", 0.6663, 0.1667, 0.5504], ["Si", 0.8332, 0.5007, 0.5509], ["Si", 0.0002, 0.8331, 0.551], ["Si", 0.0005, 0.3332, 0.5506], ["C", 0.1667, 0.5, 0.5366], ["C", 0.3333, 0.8333, 0.5366], ["C", 0.1667, 1.0, 0.5366], ["C", 0.3333, 0.3333, 0.5366], ["C", 0.5, 0.6667, 0.5366], ["C", 0.5, 0.1667, 0.5366], ["C", 0.6667, 0.5, 0.5366], ["C", 0.8333, 0.8333, 0.5366], ["C", 0.6667, 1.0, 0.5366], ["C", 0.8333, 0.3333, 0.5366], ["C", 0.0, 0.6667, 0.5366], ["C", 0.0, 0.1667, 0.5366], ["Si", 0.1667, 0.5, 0.4948], ["Si", 0.3333, 0.8333, 0.4948], ["Si", 0.1667, 1.0, 0.4948], ["Si", 0.3333, 0.3333, 0.4948], ["Si", 0.5, 0.6667, 0.4948], ["Si", 0.5, 0.1667, 0.4948], ["Si", 0.6667, 0.5, 0.4948], ["Si", 0.8333, 0.8333, 0.4948], ["Si", 0.6667, 1.0, 0.4948], ["Si", 0.8333, 0.3333, 0.4948], ["Si", 0.0, 0.6667, 0.4948], ["Si", 0.0, 0.1667, 0.4948], ["C", 0.1667, 0.6667, 0.4808], ["C", 0.3333, 0.0, 0.4808], ["C", 0.1667, 0.1667, 0.4808], ["C", 0.3333, 0.5, 0.4808], ["C", 0.5, 0.8333, 0.4808], ["C", 0.5, 0.3333, 0.4808], ["C", 0.6667, 0.6667, 0.4808], ["C", 0.8333, 0.0, 0.4808], ["C", 0.6667, 0.1667, 0.4808], ["C", 0.8333, 0.5, 0.4808], ["C", 0.0, 0.8333, 0.4808], ["C", 0.0, 0.3333, 0.4808], ["Si", 0.1667, 0.6667, 0.4391], ["Si", 0.3333, 0.0, 0.4391], ["Si", 0.1667, 0.1667, 0.4391], ["Si", 0.3333, 0.5, 0.4391], ["Si", 0.5, 0.8333, 0.4391], ["Si", 0.5, 0.3333, 0.4391], ["Si", 0.6667, 0.6667, 0.4391], ["Si", 0.8333, 0.0, 0.4391], ["Si", 0.6667, 0.1667, 0.4391], ["Si", 0.8333, 0.5, 0.4391], ["Si", 0.0, 0.8333, 0.4391], ["Si", 0.0, 0.3333, 0.4391], ["C", 1.0, 0.5, 0.4253], ["C", 0.1667, 0.8333, 0.4253], ["C", 0.0, 0.0, 0.4253], ["C", 0.1667, 0.3333, 0.4253], ["C", 0.3333, 0.6667, 0.4253], ["C", 0.3333, 0.1667, 0.4253], ["C", 0.5, 0.5, 0.4253], ["C", 0.6667, 0.8333, 0.4253], ["C", 0.5, 1.0, 0.4253], ["C", 0.6667, 0.3333, 0.4253], ["C", 0.8333, 0.6667, 0.4253], ["C", 0.8333, 0.1667, 0.4253], ["Si", 1.0, 0.5, 0.3834], ["Si", 0.1667, 0.8333, 0.3834], ["Si", 0.0, 0.0, 0.3834], ["Si", 0.1667, 0.3333, 0.3834], ["Si", 0.3333, 0.6667, 0.3834], ["Si", 0.3333, 0.1667, 0.3834], ["Si", 0.5, 0.5, 0.3834], ["Si", 0.6667, 0.8333, 0.3834], ["Si", 0.5, 1.0, 0.3834], ["Si", 0.6667, 0.3333, 0.3834], ["Si", 0.8333, 0.6667, 0.3834], ["Si", 0.8333, 0.1667, 0.3834], ["C", 0.1667, 0.6667, 0.3694], ["C", 0.3333, 0.0, 0.3694], ["C", 0.1667, 0.1667, 0.3694], ["C", 0.3333, 0.5, 0.3694], ["C", 0.5, 0.8333, 0.3694], ["C", 0.5, 0.3333, 0.3694], ["C", 0.6667, 0.6667, 0.3694], ["C", 0.8333, 0.0, 0.3694], ["C", 0.6667, 0.1667, 0.3694], ["C", 0.8333, 0.5, 0.3694], ["C", 0.0, 0.8333, 0.3694], ["C", 0.0, 0.3333, 0.3694], ["H", 0.1667, 0.6667, 0.3458], ["H", 0.3333, 0.0, 0.3458], ["H", 0.1667, 0.1667, 0.3458], ["H", 0.3333, 0.5, 0.3458], ["H", 0.5, 0.8333, 0.3458], ["H", 0.5, 0.3333, 0.3458], ["H", 0.6667, 0.6667, 0.3458], ["H", 0.8333, 0.0, 0.3458], ["H", 0.6667, 0.1667, 0.3458], ["H", 0.8333, 0.5, 0.3458], ["H", 0.0, 0.8333, 0.3458], ["H", 0.0, 0.3333, 0.3458], ["Si", 0.0031, 0.5045, 0.0029], ["Si", 0.1712, 0.8404, 0.0007], ["Si", 0.9974, 0.0008, 0.9986], ["Si", 0.169, 0.3304, 0.998], ["Si", 0.3256, 0.6621, 0.0005], ["Si", 0.3383, 0.172, 0.9997], ["Si", 0.5033, 0.5041, 0.0014], ["Si", 0.6677, 0.8293, 0.9984], ["Si", 0.4987, 0.9987, 0.9984], ["Si", 0.6667, 0.333, 0.0022], ["Si", 0.8348, 0.6654, 0.0005], ["Si", 0.8326, 0.1661, 0.0007], ["C", 0.1674, 0.672, 0.0155], ["C", 0.3369, 0.0042, 0.0138], ["C", 0.1673, 0.1652, 0.013], ["C", 0.3332, 0.4993, 0.0133], ["C", 0.4985, 0.831, 0.0117], ["C", 0.5019, 0.3365, 0.015], ["C", 0.67, 0.6674, 0.0147], ["C", 0.8316, 0.9989, 0.0136], ["C", 0.6643, 0.1646, 0.0137], ["C", 0.8343, 0.4995, 0.0148], ["C", 0.001, 0.8344, 0.0127], ["C", 0.0032, 0.3349, 0.013], ["Si", 0.1671, 0.6682, 0.0565], ["Si", 0.3341, 0.0009, 0.0556], ["Si", 0.1666, 0.1662, 0.0551], ["Si", 0.3331, 0.4995, 0.0555], ["Si", 0.4999, 0.833, 0.0548], ["Si", 0.4999, 0.3337, 0.0562], ["Si", 0.6675, 0.667, 0.056], ["Si", 0.8328, 0.9993, 0.0553], ["Si", 0.6653, 0.1653, 0.0557], ["Si", 0.8332, 0.5, 0.0564], ["Si", 0.0001, 0.8337, 0.0553], ["Si", 0.0011, 0.3332, 0.0554], ["C", 0.1667, 0.5, 0.0695], ["C", 0.3333, 0.8333, 0.0695], ["C", 0.1667, 1.0, 0.0695], ["C", 0.3333, 0.3333, 0.0695], ["C", 0.5, 0.6667, 0.0695], ["C", 0.5, 0.1667, 0.0695], ["C", 0.6667, 0.5, 0.0695], ["C", 0.8333, 0.8333, 0.0695], ["C", 0.6667, 1.0, 0.0695], ["C", 0.8333, 0.3333, 0.0695], ["C", 0.0, 0.6667, 0.0695], ["C", 0.0, 0.1667, 0.0695], ["Si", 0.1667, 0.5, 0.1114], ["Si", 0.3333, 0.8333, 0.1114], ["Si", 0.1667, 1.0, 0.1114], ["Si", 0.3333, 0.3333, 0.1114], ["Si", 0.5, 0.6667, 0.1114], ["Si", 0.5, 0.1667, 0.1114], ["Si", 0.6667, 0.5, 0.1114], ["Si", 0.8333, 0.8333, 0.1114], ["Si", 0.6667, 1.0, 0.1114], ["Si", 0.8333, 0.3333, 0.1114], ["Si", 0.0, 0.6667, 0.1114], ["Si", 0.0, 0.1667, 0.1114], ["C", 0.1667, 0.6667, 0.1253], ["C", 0.3333, 0.0, 0.1253], ["C", 0.1667, 0.1667, 0.1253], ["C", 0.3333, 0.5, 0.1253], ["C", 0.5, 0.8333, 0.1253], ["C", 0.5, 0.3333, 0.1253], ["C", 0.6667, 0.6667, 0.1253], ["C", 0.8333, 0.0, 0.1253], ["C", 0.6667, 0.1667, 0.1253], ["C", 0.8333, 0.5, 0.1253], ["C", 0.0, 0.8333, 0.1253], ["C", 0.0, 0.3333, 0.1253], ["Si", 0.1667, 0.6667, 0.1671], ["Si", 0.3333, 0.0, 0.1671], ["Si", 0.1667, 0.1667, 0.1671], ["Si", 0.3333, 0.5, 0.1671], ["Si", 0.5, 0.8333, 0.1671], ["Si", 0.5, 0.3333, 0.1671], ["Si", 0.6667, 0.6667, 0.1671], ["Si", 0.8333, 0.0, 0.1671], ["Si", 0.6667, 0.1667, 0.1671], ["Si", 0.8333, 0.5, 0.1671], ["Si", 0.0, 0.8333, 0.1671], ["Si", 0.0, 0.3333, 0.1671], ["C", 1.0, 0.5, 0.1809], ["C", 0.1667, 0.8333, 0.1809], ["C", 0.0, 0.0, 0.1809], ["C", 0.1667, 0.3333, 0.1809], ["C", 0.3333, 0.6667, 0.1809], ["C", 0.3333, 0.1667, 0.1809], ["C", 0.5, 0.5, 0.1809], ["C", 0.6667, 0.8333, 0.1809], ["C", 0.5, 1.0, 0.1809], ["C", 0.6667, 0.3333, 0.1809], ["C", 0.8333, 0.6667, 0.1809], ["C", 0.8333, 0.1667, 0.1809], ["Si", 1.0, 0.5, 0.2228], ["Si", 0.1667, 0.8333, 0.2228], ["Si", 0.0, 0.0, 0.2228], ["Si", 0.1667, 0.3333, 0.2228], ["Si", 0.3333, 0.6667, 0.2228], ["Si", 0.3333, 0.1667, 0.2228], ["Si", 0.5, 0.5, 0.2228], ["Si", 0.6667, 0.8333, 0.2228], ["Si", 0.5, 1.0, 0.2228], ["Si", 0.6667, 0.3333, 0.2228], ["Si", 0.8333, 0.6667, 0.2228], ["Si", 0.8333, 0.1667, 0.2228], ["C", 0.1667, 0.6667, 0.2367], ["C", 0.3333, 0.0, 0.2367], ["C", 0.1667, 0.1667, 0.2367], ["C", 0.3333, 0.5, 0.2367], ["C", 0.5, 0.8333, 0.2367], ["C", 0.5, 0.3333, 0.2367], ["C", 0.6667, 0.6667, 0.2367], ["C", 0.8333, 0.0, 0.2367], ["C", 0.6667, 0.1667, 0.2367], ["C", 0.8333, 0.5, 0.2367], ["C", 0.0, 0.8333, 0.2367], ["C", 0.0, 0.3333, 0.2367], ["H", 0.1667, 0.6667, 0.2604], ["H", 0.3333, 0.0, 0.2604], ["H", 0.1667, 0.1667, 0.2604], ["H", 0.3333, 0.5, 0.2604], ["H", 0.5, 0.8333, 0.2604], ["H", 0.5, 0.3333, 0.2604], ["H", 0.6667, 0.6667, 0.2604], ["H", 0.8333, 0.0, 0.2604], ["H", 0.6667, 0.1667, 0.2604], ["H", 0.8333, 0.5, 0.2604], ["H", 0.0, 0.8333, 0.2604], ["H", 0.0, 0.3333, 0.2604], ["N", 0.7526, 0.2361, 0.7361], ["O", 0.7422, 0.7957, 0.7539], ["O", 0.2541, 0.3288, 0.7819], ["O", 0.5187, 0.5074, 0.9647], ["Al", 0.7367, 0.0555, 0.8835], ["Al", 0.3029, 0.1199, 0.9036], ["Al", 0.5692, 0.1867, 0.857], ["N", 0.0025, 0.263, 0.8241], ["B", 0.3061, 0.3226, 0.7555], ["B", 0.17, 0.0558, 0.6559], ["Al", 0.842, 0.6972, 0.7549], ["B", 0.4117, 0.7081, 0.6999], ["Al", 0.727, 0.7501, 0.6663], ["Al", 0.5518, 0.9452, 0.8133], ["Al", 0.8242, 0.9169, 0.7842], ["N", 0.355, 0.975, 0.9153], ["O", 0.4025, 0.3156, 0.9139], ["B", 0.5984, 0.3912, 0.8349], ["N", 0.733, 0.9426, 0.8185], ["O", 0.0103, 0.8672, 0.7395], ["Al", 0.1976, 0.5674, 0.8975], ["O", 0.7831, 0.4864, 0.6809], ["O", 0.9789, 0.7178, 0.6899], ["Al", 0.0013, 0.8819, 0.7006], ["Al", 0.714, 0.8991, 0.7245], ["B", 0.7414, 0.1803, 0.7071], ["B", 0.7252, 0.8492, 0.843], ["O", 0.4908, 0.4744, 0.6403], ["O", 0.2059, 0.4179, 0.9042], ["O", 0.012, 0.0564, 0.7842], ["B", 0.9004, 0.2816, 0.6601], ["O", 0.3541, 0.1146, 0.8672], ["N", 0.7027, 0.8784, 0.873], ["Al", 0.8179, 0.4881, 0.9423], ["O", 0.4841, 0.9817, 0.8508], ["O", 0.7667, 0.2566, 0.6796], ["B", 0.5041, 0.024, 0.929], ["N", 0.4889, 0.2363, 0.8234], ["O", 0.595, 0.6596, 0.9059], ["N", 0.2076, 0.7331, 0.7937], ["B", 0.7842, 0.3853, 0.6606], ["Al", 0.3409, 0.8431, 0.6586], ["B", 0.3461, 0.1761, 0.8389], ["O", 0.1403, 0.1134, 0.9139], ["B", 0.7591, 0.6547, 0.8166], ["Al", 0.7274, 0.4012, 0.7465], ["O", 0.1861, 0.8306, 0.6425], ["Al", 0.1228, 0.0176, 0.7616], ["O", 0.9873, 0.9979, 0.9632], ["O", 0.667, 0.8022, 0.9633], ["O", 0.348, 0.7103, 0.8775], ["O", 0.5277, 0.7351, 0.719], ["O", 0.6541, 0.34, 0.6422], ["Al", 0.0464, 0.4353, 0.8356], ["O", 0.5561, 0.293, 0.7612], ["O", 0.2303, 0.5505, 0.8252], ["O", 0.2094, 0.9563, 0.7836], ["O", 0.2993, 0.1407, 0.6422], ["O", 0.7622, 0.0258, 0.7563], ["B", 0.2815, 0.886, 0.7879], ["Al", 0.3978, 0.6243, 0.8487], ["Al", 0.8141, 0.151, 0.8213], ["N", 0.6952, 0.1541, 0.7922], ["B", 0.1493, 0.6112, 0.9517], ["O", 0.8292, 0.1485, 0.641], ["O", 0.7244, 0.7203, 0.8394], ["O", 0.6681, 0.3445, 0.9654], ["O", 0.3684, 0.197, 0.9639], ["N", 0.8288, 0.6768, 0.6455], ["O", 0.0363, 0.0087, 0.6432], ["O", 0.699, 0.0343, 0.6998], ["O", 0.2767, 0.6387, 0.9652], ["Al", 0.8215, 0.2174, 0.9308], ["O", 0.1463, 0.7797, 0.8612], ["O", 0.3303, 0.6704, 0.6408], ["Al", 0.1252, 0.2139, 0.807], ["O", 0.1753, 0.3235, 0.9623], ["O", 0.861, 0.3841, 0.9205], ["N", 0.198, 0.4011, 0.6453], ["O", 0.3396, 0.5727, 0.6862], ["O", 0.1724, 0.0274, 0.6866], ["Al", 0.2246, 0.3038, 0.9267], ["B", 0.7387, 0.1424, 0.7611], ["B", 0.8763, 0.6307, 0.671], ["O", 0.8997, 0.5525, 0.7635], ["B", 0.0615, 0.639, 0.855], ["O", 0.0604, 0.5244, 0.8706], ["O", 0.6329, 0.0865, 0.9139], ["O", 0.9947, 0.2715, 0.6796], ["B", 0.2858, 0.6786, 0.8088], ["N", 0.9199, 0.4157, 0.6446], ["O", 0.3941, 0.4354, 0.7386], ["Al", 0.9559, 0.011, 0.9264], ["O", 0.6686, 0.4936, 0.9233], ["O", 0.4315, 0.9731, 0.7895], ["O", 0.8255, 0.6464, 0.9636], ["B", 0.133, 0.312, 0.6723], ["O", 0.6739, 0.5046, 0.8154], ["O", 0.1499, 0.6512, 0.9239], ["Al", 0.6815, 0.6664, 0.9426], ["N", 0.8742, 0.744, 0.7964], ["Al", 0.5767, 0.4291, 0.6681], ["Al", 0.3301, 0.8714, 0.8741], ["B", 0.7086, 0.7897, 0.8964], ["O", 0.3742, 0.8089, 0.6946], ["O", 0.4356, 0.7507, 0.8162], ["O", 0.8229, 0.1639, 0.9655], ["B", 0.3184, 0.9281, 0.9481], ["O", 0.8831, 0.117, 0.9099], ["O", 0.0119, 0.5371, 0.9661], ["O", 0.4853, 0.2949, 0.694], ["O", 0.2506, 0.1772, 0.7421], ["O", 0.6998, 0.5495, 0.7364], ["Al", 0.6636, 0.0027, 0.6593], ["N", 0.6618, 0.8429, 0.6446], ["O", 0.8302, 0.8741, 0.697], ["B", 0.2934, 0.5435, 0.6573], ["O", 0.9825, 0.5702, 0.829], ["N", 0.5026, 0.9964, 0.6442], ["O", 0.7408, 0.1765, 0.8565], ["Al", 0.5325, 0.1778, 0.7882], ["O", 0.612, 0.5938, 0.6868], ["O", 0.8277, 0.8316, 0.9149], ["N", 0.6251, 0.3818, 0.8655], ["O", 0.192, 0.8587, 0.9633], ["O", 0.2233, 0.1679, 0.8318], ["O", 0.4472, 0.5055, 0.8601], ["Al", 0.5527, 0.4778, 0.8869], ["Al", 0.5524, 0.5673, 0.7232], ["Al", 0.0001, 0.66, 0.7938], ["O", 0.2093, 0.2817, 0.6905], ["Al", 0.3088, 0.2114, 0.7036], ["Al", 0.5178, 0.3557, 0.9471], ["N", 0.4658, 0.9869, 0.9595]]}, "definitions": "The barrier for holes is the channel's valence edge less the insulator's, and that for electrons is the insulator's conduction edge less the channel's. By our own rule, the glass's valence edge passes over one filled level for every 20 anions, which in oxides usually puts it 0.2 to 0.7 eV under the highest, and with nitrogen can put it further. Its conduction edge passes over up to as many empty levels that are spread over fewer than ten atoms.", "run_times": ["r²SCAN and HSE06 on the channel's crystal (8 atoms): 8 s on 16 vCPUs (Intel Xeon).", "melt, quench and vibrations of the glass with PET-MAD, 6 runs (130 atoms): 1,960 to 3,435 s each on 4 vCPUs (AMD EPYC).", "r²SCAN relaxation of the glass in the DFT code, 6 runs (130 atoms): 309 to 910 s each on 16 vCPUs (Intel Xeon).", "levels of the glass in the DFT code, once with HSE06 and twice with dielectric-dependent PBE0, 6 runs (130 atoms): 255 to 357 s each on 16 vCPUs (Intel Xeon).", "melt and quench of the insulator on the channel with PET-MAD, 10 runs (302 atoms): 657 to 2,088 s each on 16 vCPUs (AMD EPYC, Intel Xeon).", "r²SCAN relaxation of the stack in the DFT code, 10 runs (398 atoms): 173 to 529 s each on 16 vCPUs (Intel Xeon)."]}